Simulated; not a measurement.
{"formula": "BaIrSn3", "space_group": "I4mm", "property": "optical response and colour of a metal", "method": {"name": "r²SCAN", "program": "dft", "known_error": "In our tests on 21 metals, its reflectance near 633 nm missed the measured one by 4 percentage points in the median, but by 19 to 28 in copper, TiN and AuAl₂, and in an earlier test by 38 in VN."}, "notes": ["The spectrum is that of independent particles, without local fields or spin–orbit coupling. The free electrons' damping isn't calculated, but taken as 0.1 eV. The transitions between bands are smeared by 0.1 eV, and their lifetimes, which would smooth peaks and dips, are left out.", "A reflectance is a flat surface's at normal incidence, and the colour is that of its mirror reflection in daylight. They and ε are means over polarisations. The film is free-standing and has that mean ε, and the sunlight is AM1.5G. The sphere is far smaller than the wavelength, and a value for a range is a mean over photon energy.", "The lowest plasmon is taken as the first energy at which ε₁ rises through zero with an ε₂ under 2, or under 5 if that zero is sharp. The strongest peak of energy loss can lie far higher. Over 8 eV ε₁ often grazes zero, so the plasmon can be many eV wide, and another zero could have counted. Its energy hasn't been tested against measurement."], "structure": {"cell": {"a": 4.892, "c": 11.143}, "sites": [["Ba", "2a", 0, 0, 0], ["Ir", "2a", 0, 0, 0.3438], ["Sn", "2a", 0, 0, 0.5754], ["Sn", "4b", 0, 0.5, 0.2494]], "relaxed_in": "r²SCAN", "starting_structure": "a calculated one, made by putting other elements into a structure from the Materials Project or the Crystallography Open Database and relaxing it with the learned potential PET-OMat"}, "values": {"unscreened_plasma_energy_of_free_electrons_eV": 3.52, "least_unscreened_plasma_energy_over_polarisations_eV": 3.21, "polarisation_of_plasmon_and_onset": "along c", "lowest_plasmon_eV": 12.58, "interband_onset_eV": null, "reflectance_percent": {"450 nm": 48, "550 nm": 49, "633 nm": 52, "650 nm": 54}, "permittivity_at_633_nm": {"ε1": 0.5, "ε2": 16}, "interband_ε2": {"0.5 eV": 44, "0.75 eV": 30, "1 eV": 39, "1.25 eV": 44, "1.5 eV": 23, "2 eV": 16, "3 eV": 11, "5 eV": 8.9}, "colour_CIELAB": {"L*": 76, "a*": 2, "b*": 2, "C*": 3}, "sunlight_absorbed_by_an_opaque_piece_percent": 43, "daylight_through_a_10_nm_film_percent": 28, "width_of_hyperbolic_range_eV": 0.0, "absorption_of_a_small_sphere_in_water_um2_per_um3": {"400 to 700 nm": 18, "700 to 1350 nm": 5.1}, "mean_interband_ε2_from_800_to_2500_nm": 35}, "ground_state": {"method": "r²SCAN", "program": "dft", "energy_above_hull_meV_per_atom": 0, "magnetic_order": "none"}, "notes_on_the_results": {"notes": ["The free electrons' plasma energy is 3.52 eV (3.2 across c and 4.1 along c). The plasmon is given for light polarised along c, where the crystal conducts best. That polarisation's ε₁ first rises through zero at 0.93 eV, but with an ε₂ of 24 that is too damped to count as a plasmon. The lowest zero that is sharp, or has little loss, is the plasmon at 12.58 eV.", "Up to 8 eV, the mean ε₂ of the transitions between bands has local peaks of 57 at 0.4 eV and 49 at 1.2 eV. For light polarised along c, the ε₂ of the transitions between bands is already over 1 at 0.3 eV, the lowest energy that is looked at, so no onset is given. A clear window, in which it stays under 1 just above the plasmon, is looked for only where the plasmon lies under 5 eV.", "At 633 nm, by axis, ε is −3.7 + 12i across c and 8.9 + 24i along c.", "The absorption of a small sphere of it in water has no strong, clear peak between 0.5 and 5 eV, but rises to 59 μm² per μm³ by 5 eV. The sphere's plasmon needs ε₁ near −3.5 and a small ε₂.", "From 2.23 eV to 3.74 eV, ε₁ is negative for one polarisation and positive for another, and that is the widest of several such stretches. But to count as hyperbolic it has to be larger in size than ε₂ in both, and no such range is 0.05 eV wide. Within that stretch it comes nearest at 3.08 eV, where ε is 2.5 + 12i across c and −2.6 + 10i along c."]}, "run_times": {"this_property": ["r²SCAN single point with independent-particle optics (5 atoms, 512 k-points, 48 empty bands, k·p interpolation between the k-points): 14 min on 4 vCPUs (AMD EPYC)."]}}